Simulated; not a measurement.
{"formula": "ZnGa2Al", "space_group": "P4/mmm", "property": "orbital make-up of the electronic states", "method": {"name": "r²SCAN, with Löwdin's projections of the states", "program": "our DFT code", "known_error": "In our tests on 61 crystals, our DFT code and VASP agreed within 0.05 eV on a centre and 1 point on a share nine times in ten, but another choice of orbitals often changes a share by 10 to 60% of itself, and typically moves a centre by 0.1 eV, or by 0.3 for an early metal's d and 0.7 for a metal's p."}, "notes": ["Our DFT code projects the states on free atoms' orbitals, made orthogonal by Löwdin's method, and our own script averages over energy, so counts and shares are approximate.", "A shell's centre is the mean energy of the middle 80% of its filled states, over all its element's atoms, and its marks are the means around their 10% and 90% points. Its count includes its share of the bonds, so a formally empty shell has one too.", "In our tests against measurement (in arXiv:1505.05245 and arXiv:2007.11150), r²SCAN put the d states of Zn and Cd 1.6 to 3.2 eV too high.", "Energies are from the Fermi level, and states are counted down to −17 eV. A shell may have gaps between its marks, so its centre is a mean and needn't be a level. Weight in a distant band can pull a mark far out, and the centre too.", "Densities of states are of both spins, and are converged to about 5%, except beside narrow peaks and in dips. Those at the Fermi level are averaged over about 0.1 eV, so beside a steep edge they take in its tail.", "The rest of the states lies in shells that aren't named, such as most elements' outer s, or in no orbital, as between the atoms. Most metals' empty p shells aren't projected on, so their neighbours' counts and shares take in part of that weight."], "values": {"filled_shells": {"Zn 3d": {"electrons_per_atom": 9.9, "centre_eV": -7.9, "lower_mark_eV": -8.2, "upper_mark_eV": -7.5}, "Ga 4s": {"electrons_per_atom": 1.2, "centre_eV": -5.86, "lower_mark_eV": -10.5, "upper_mark_eV": -1.1}, "Ga 4p": {"electrons_per_atom": 2.2, "centre_eV": -4.49, "lower_mark_eV": -9.2, "upper_mark_eV": -0.9}, "Al 3p": {"electrons_per_atom": 2.1, "centre_eV": -4.91, "lower_mark_eV": -9.7, "upper_mark_eV": -0.9}}, "states_at_the_fermi_level_per_eV_per_atom": 0.33, "mean_states_per_eV_per_atom_in_ranges_from_the_fermi_level": {"−1.5 to 0 eV": 0.32, "−0.3 to 0 eV": 0.32, "0 to 0.3 eV": 0.34, "0 to 1.5 eV": 0.36}, "shares_at_the_fermi_level_percent": {"Ga 4p": 36, "Ga 4s": 19, "Al 3p": 16, "Zn 3d": 1, "the rest": 28}, "states_at_the_fermi_level_per_eV_per_atom_of_its_element": {"Zn 3d": 0.013, "Ga 4s": 0.12, "Ga 4p": 0.24, "Al 3p": 0.21}}, "structure": {"cell": {"a": 4.067, "c": 3.936}, "sites": [["Zn", "1a", 0, 0, 0], ["Ga", "2e", 0, 0.5, 0.5], ["Al", "1c", 0.5, 0.5, 0]], "relaxed_in": "r²SCAN", "starting_structure": "a calculated one from the Alexandria database"}, "ground_state": {"method": "r²SCAN", "program": "our DFT code", "energy_above_hull_meV_per_atom": 108, "magnetic_order": "none"}, "notes_on_the_results": {"notes": ["Within 1.5 eV of the Fermi level the density of states, per eV and atom and averaged over about 0.1 eV, is highest (0.38) at the upper end of that range. Within 1.5 eV of the Fermi level it is lowest (0.30) at the lower end of that range."]}, "run_times": {"this_property": ["Our DFT code, r²SCAN single point with density of states (4 atoms, 9×9×9 k-mesh, 4,352-point k-mesh for the density of states): 13 s on 4 vCPUs (AMD EPYC)."]}}